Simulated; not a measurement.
{"formula": "AgS2O7", "space_group": "P-1", "property": "electronic permittivity and Born charges", "method": {"name": "HSE06 perturbation theory, with the ions held, on the structure from r²SCAN, in its magnetic order", "program": "dft", "known_error": "In our tests of HSE06 on 15 magnetic insulators, beside four in which it gave no value or didn't finish, the electronic permittivity was typically 6% from the measured one, and no crystal's mean error was much over 10%, except in two compounds of Eu, whose values were 20 and 51% too high, but no tested crystal had a moment on a 4d or 5d metal."}, "notes": ["The indices and the reflectance, at normal incidence, hold well below the gap and above the vibrations, and the polarisability is by Clausius and Mossotti's relation. A single permittivity is a mean over directions, and the single index and the reflectance follow from the mean electronic permittivity. The principal indices are listed lowest first, and the birefringence is their spread.", "Tensors have x along a and y in the plane of a and b, and a Born tensor is that of the atom at its site's listed position, with a row for each direction of the field. An element's sites are numbered in the structure's order.", "The structure's stability wasn't tested in HSE06.", "The remaining notes are on the crystal's structure and ground state.", "r²SCAN can choose the wrong magnetic order, or give one to a crystal that really has none."], "caution": "Some of these results are doubtful; see the notes after them.", "values": {"electronic_permittivity": 3.3, "refractive_index": 1.82, "principal_refractive_indices": [1.558, 1.81, 2.052], "birefringence": 0.494, "reflectance_below_the_gap": 0.084, "electronic_polarisability_Å3_per_formula_unit": 15.8, "electronic_permittivity_tensor": [[3.22, -0.72, -0.33], [-0.72, 3.08, 0.31], [-0.33, 0.31, 3.61]], "born_charges_e": [{"site": "Ag1", "mean": 2.8, "tensor": [[2.48, -0.67, -0.27], [-0.89, 3.02, 0.1], [-0.31, 0.09, 2.91]]}, {"site": "Ag2", "mean": 2.68, "tensor": [[2.95, -0.73, -0.19], [-0.61, 1.67, 0.34], [0.15, 0.56, 3.42]]}, {"site": "S1", "mean": 4.08, "tensor": [[3.94, -0.97, 0.51], [0.88, 4.33, -0.56], [0.41, -1.49, 3.96]]}, {"site": "S2", "mean": 4.28, "tensor": [[4.39, -0.09, -1.1], [-0.86, 4.29, 0.9], [-1.19, 1.36, 4.15]]}, {"site": "O1", "mean": -1.23, "tensor": [[-1.35, 0.14, 0.38], [-0.05, -0.95, 0.03], [0.42, 0.08, -1.38]]}, {"site": "O2", "mean": -1.77, "tensor": [[-2.3, 1.03, 0.54], [1.47, -1.81, -0.55], [1.39, -1.12, -1.2]]}, {"site": "O3", "mean": -1.64, "tensor": [[-0.71, 0.35, -0.33], [-0.47, -2.22, 1.46], [0.24, 1.34, -1.99]]}, {"site": "O4", "mean": -1.7, "tensor": [[-1.39, -0.84, -0.17], [-0.88, -2.63, -0.3], [-0.24, -0.31, -1.09]]}, {"site": "O5", "mean": -1.66, "tensor": [[-2.41, 0.98, -0.75], [0.54, -1.14, 0.41], [-1.41, 0.89, -1.44]]}, {"site": "O6", "mean": -1.78, "tensor": [[-1.24, 0.37, 1.61], [0.38, -1.16, -1.18], [0.74, -0.68, -2.96]]}, {"site": "O7", "mean": -1.31, "tensor": [[-1.65, -0.27, -0.45], [-0.27, -1.06, -0.44], [-0.3, -0.38, -1.21]]}]}, "structure": {"cell": {"a": 5.218, "b": 6.884, "c": 8.715, "alpha": 90.74, "beta": 94.06, "gamma": 102.46}, "sites": [["Ag", "1a", 0, 0, 0], ["Ag", "1h", 0.5, 0.5, 0.5], ["S", "2i", 0.0433, 0.6344, 0.2548], ["S", "2i", 0.3224, 0.7462, 0.7933], ["O", "2i", 0.086, 0.2981, 0.6223], ["O", "2i", 0.1303, 0.8726, 0.8017], ["O", "2i", 0.1375, 0.779, 0.1398], ["O", "2i", 0.1796, 0.5267, 0.8507], ["O", "2i", 0.2483, 0.5256, 0.2978], ["O", "2i", 0.3626, 0.7233, 0.6301], ["O", "2i", 0.451, 0.2048, 0.1009]], "relaxed_in": "r²SCAN", "starting_structure": "a guess, made by putting other elements into another crystal's structure, and relaxing or resizing it with learned potentials"}, "ground_state": {"method": "r²SCAN", "program": "dft", "energy_above_hull_meV_per_atom": 0, "magnetic_order": "ferrimagnetic"}, "notes_on_the_results": {"notes": ["Where the gap without exact exchange is narrow or closed, as it is here, HSE06's electronic permittivity can be far off.", "The remaining notes are on the crystal's structure and ground state.", "Its opposed Ag moments are equal, as in an antiferromagnet, and it counts as ferrimagnetic only because no symmetry relates their sites.", "Without a U, the gap in r²SCAN of a compound with moments on an open d shell can be several times too narrow."]}, "run_times": {"this_property": ["HSE06 single point (20 atoms, 32 k-points, spin-polarised): 44 s on 16 vCPUs (AMD EPYC).", "HSE06 DFPT permittivity and Born charges with their ground state (20 atoms, 32 k-points, further k-points of its own for the field's response, spin-polarised): 14 min on 32 vCPUs (AMD EPYC).", "Together these used 7.6 vCPU-hours."]}}